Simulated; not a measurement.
{"film": "amorphous In–Ga oxide (In:Ga = 1:2)", "defect": "one H in an oxygen vacancy", "method": "Plane-wave PAW DFT in VASP 6.6.1, with the potentials In_d, Ga_d_GW, Zn, O and H, at 450 eV, in a periodic amorphous cell of about 72 metal atoms, made self-consistent at the one k-point (¼, ¼, ¼). Each run begins with a rough one in PBEsol, which in a charged cell gives a BRMIX warning, as it starts from neutral atoms. Every run is a single point at a structure that r²SCAN relaxed in our DFT code, in a cell that a learned potential had quenched. A defect's structure is a minimum from a search about one site. It needn't be the lowest there, nor its charge the stable one. The cell has one defect for about 100 O, and a uniform background cancels any charge. Its O are matched to the perfect film's by the least movement, which also names any vacant site, and a distance from the defect is from the nearest of that site and its H. r²SCAN and LAK are meta-GGAs, and HSE06 is a screened hybrid. A quadrupole coupling, as NMR sees it, is C_Q = eQV_zz/h, where V_zz is the largest principal value in size of the electric field gradient at the nucleus, with the atoms at rest and no spin. η is that tensor's asymmetry, from 0 to 1, and near 1 the sign of C_Q means little. Q is 2.85783 for ²H, −25.58 for ¹⁷O, 772 for ¹¹⁵In, 107 for ⁷¹Ga and 122 for ⁶⁷Zn, in mb (Pyykkö, Mol. Phys. 116, 1328, 2018), the last good to 8%. The cores are frozen, so their polarisation is left out. The atoms described are any H, any hydroxyl's O, the nearest metal to any H on metal and, where electrons are trapped, the nearby metal or pair of metals whose spheres gain most s electrons in r²SCAN. Beside an H, those must also match the metals that hold the electrons in our DFT code. If that leaves no O or no metal, the most changed one is added, which is that within 4 Å whose 1s level the defect moves most, up or down. In, Ga and Zn count as bonded to O within 2.65, 2.35 and 2.5 Å, and to H within 2.45, 2.2 and 2.25, and H to O within 1.3.", "film's_making": "The film is modelled by 8 cubic, periodic and stoichiometric cells of 180 atoms, with no surface and no hydrogen of their own. A learned potential cooled each from a melt, at 10 K/ps from 1,900 to 700 K, at no pressure. r²SCAN relaxed the cells to zero pressure, though a cube keeps a shear stress of about 1 GPa, and aged them: it put a vacancy (neutral, and +2) or a proton at each O, or a hydride beside each metal atom, relaxed, undid that and relaxed again, and kept any form that was over 0.04 eV lower with no O–O or metal–metal bond. A wider search can still find lower ones. A sputtered or ALD film isn't made so, and its structure may differ.", "known_errors": "Against PySCF's r²SCAN with all electrons in 11 small molecules, the gradients at In, Ga and Zn were on average 10 to 12% too small with the usual potentials, and 2 to 4% with semicore ones, which free the next s and p shells. With either they were about 4% too small at O, and 3% too large at H. In four cells of amorphous InGaZnO₄, semicore potentials raised In's by 10%, Ga's by 9% and Zn's by 4%. No value here is corrected for that. In five defects' cells with the usual potentials, a cutoff of 600 eV or four k-points moved an element's in r²SCAN by under 1% on average. No larger cell was tried, and no second code has repeated a film.", "lab_check": "Against seven measured couplings of Zn, Ga and O in crystalline oxides and hydroxides, r²SCAN's median miss was 20%, which misses our bar of 15%, LAK's 20% and HSE06's 18%. r²SCAN's were 20 to 26% too small at three Ga, 43% at the one Zn, and up to 17% too large at three O. With semicore potentials, which we tried afterwards, its median miss was 18%. We found none at In or H, or in a film.", "series": "Quadrupole couplings: single H atoms in oxygen vacancies in amorphous In–Ga oxide (In:Ga = 1:2)", "cell": {"name": "cell 3, site 121", "atoms_with_no_defect": "In24 Ga48 O108", "side_Å": 12.97, "film's_density_g/cm³": 5.82}, "charge": "−1", "hydrogen_is": "H on metal", "metals_about_the_vacant_site_in_the_perfect_film": "InGa2", "atoms_within_4_Å_of_the_defect_or_described_below,_by_their_numbers_in_this_cell,_xyz_in_Å": "the vacant site: 3.45 1.10 0.40; H 179: 0.00 0.00 0.00; In 16: 2.86 2.53 0.42; Ga 33: 5.09 1.23 0.54; Ga 48: 0.65 -0.25 1.53; Ga 50: 0.24 0.57 -1.61; O 114: 2.11 0.89 -1.07; O 157: 4.68 -0.63 0.53; O 112: 1.63 1.33 1.83; O 123: -1.23 -0.23 2.12; O 137: -0.68 -0.94 -2.22; In 18: 3.30 -1.01 -1.01; O 94: 1.96 -1.61 0.54; O 135: -0.90 2.34 0.66; Ga 51: -2.09 -1.47 0.57; O 166: -0.56 -2.57 0.94; O 140: 3.50 3.11 -1.61; O 91: -2.87 0.11 0.00; O 84: -1.26 1.56 -2.18; Ga 25: 2.75 1.02 3.28; O 97: 6.24 1.35 -0.87; Ga 28: -2.42 1.34 1.44; O 149: 3.67 2.71 3.11; O 130: 6.24 1.47 2.00; Ga 34: 0.98 -3.15 -0.06; Ga 44: 2.51 1.91 -2.72; In 2: 3.57 -1.81 2.11; O 122: 4.18 -0.26 3.43; O 170: 1.64 -0.88 3.04; O 164: 1.10 0.83 -3.34; O 159: 1.73 4.30 0.86; Ga 58: 5.64 3.13 2.70; Ga 29: -2.07 0.05 -3.15; O 113: 4.77 4.44 1.65; In 13: -1.91 3.14 -1.02; O 87: -2.71 -2.70 -0.71; O 174: -0.23 -3.62 -1.52; In 21: 5.64 2.16 -2.69", "about_this_form": ["Its H is bonded as at charge +1, and metals nearby trap the two further electrons. Except in Ga-rich films with no In, such forms nearly always lie over their site's form at +1 in HSE06, even with the Fermi level at the conduction edge."], "nuclei": [{"nucleus": "²H of atom 179", "is": "an H on metal", "neighbours_(and_how_many_O_each_metal_has)": "Ga at 1.68 Å (4 O), Ga at 1.72 Å (4 O); nearest O at 2.47 and 2.51 Å", "C_Q_MHz": {"r²SCAN": 0.088, "LAK": 0.091, "HSE06": 0.092}, "η": {"r²SCAN": 0.18, "LAK": 0.19, "HSE06": 0.18}}, {"nucleus": "¹⁷O of atom 164", "is": "the most changed O within 4 Å", "neighbours_(and_how_many_O_each_metal_has)": "Ga at 1.84 Å (4 O), Ga at 1.89 Å (5 O), Ga at 1.95 Å (4 O)", "from_the_defect_Å": 3.61, "in_the_perfect_film": "Ga at 1.82 Å (4 O), Ga at 1.91 Å (4 O), Ga at 2.02 Å (5 O)", "moved_from_there_Å": 0.9, "in_the_perfect_film_in_r²SCAN": {"C_Q_MHz": 4.86, "η": 0.47}, "C_Q_MHz": {"r²SCAN": 4.72, "LAK": 4.49, "HSE06": 4.81}, "η": {"r²SCAN": 0.83, "LAK": 0.86, "HSE06": 0.82}}, {"nucleus": "⁷¹Ga of atom 48", "is": "the nearest metal to an H on metal", "neighbours": "O at 1.89, 1.92, 1.97 and 2.13 Å; H at 1.68 Å; nearest metal Ga at 3.02 Å", "from_the_defect_Å": 1.68, "in_the_perfect_film": "O at 1.82, 1.86, 1.88 and 1.89 Å; nearest metal Ga at 3.06 Å", "moved_from_there_Å": 0.77, "in_the_perfect_film_in_r²SCAN": {"C_Q_MHz": 20.2, "η": 0.27}, "C_Q_MHz": {"r²SCAN": -18.2, "LAK": -18.3, "HSE06": -18.4}, "η": {"r²SCAN": 0.76, "LAK": 0.76, "HSE06": 0.78}}, {"nucleus": "¹¹⁵In of atom 16", "is": "a metal with a share of the trapped electrons", "neighbours": "O at 2.15, 2.21, 2.22 and 2.33 Å; nearest metal Ga at 2.58 Å", "from_the_defect_Å": 1.54, "in_the_perfect_film": "O at 2.07, 2.09, 2.14, 2.22, 2.26 and 2.50 Å; nearest metal In at 3.15 Å", "moved_from_there_Å": 0.58, "s_electrons_gained_in_r²SCAN": 0.13, "in_the_perfect_film_in_r²SCAN": {"C_Q_MHz": -262, "η": 0.58}, "C_Q_MHz": {"r²SCAN": -290, "LAK": -304, "HSE06": -312}, "η": {"r²SCAN": 0.95, "LAK": 0.89, "HSE06": 0.91}}, {"nucleus": "⁷¹Ga of atom 33", "is": "a metal with a share of the trapped electrons", "neighbours": "O at 1.82, 1.88 and 1.90 Å; nearest metal In at 2.58 Å", "from_the_defect_Å": 1.65, "in_the_perfect_film": "O at 1.78, 1.84, 1.84 and 1.84 Å; nearest metal In at 3.07 Å", "moved_from_there_Å": 0.55, "s_electrons_gained_in_r²SCAN": 0.11, "in_the_perfect_film_in_r²SCAN": {"C_Q_MHz": -18.4, "η": 0.74}, "C_Q_MHz": {"r²SCAN": -21.7, "LAK": -23.7, "HSE06": -22.5}, "η": {"r²SCAN": 0.3, "LAK": 0.28, "HSE06": 0.3}}], "other_atoms_within_4_Å": {"columns": "the atom (and its neighbours), its distance from the defect in Å, C_Q in MHz in the perfect film in r²SCAN, the same here in r²SCAN, LAK and HSE06, and η here in r²SCAN", "rows": ["Ga 50 (4 O and 1 H, was 5 O) 1.72 26.3 13.3 13.3 13.5 0.47", "O 114 (In2Ga2, was InGa2) 2.00 4.32 -2.92 -2.91 -2.95 0.84", "O 157 (In2Ga2) 2.13 1.78 1.29 1.18 1.37 0.56", "O 112 (InGa2) 2.32 5.44 3.77 3.52 3.99 0.55", "O 123 (Ga4) 2.47 -2.98 -3.47 -3.30 -3.58 0.46", "O 137 (Ga3) 2.51 4.39 4.84 4.60 4.98 0.28", "In 18 (5 O) 2.55 -130 300 297 313 0.95", "O 94 (In2Ga2, was In2Ga) 2.59 6.11 -1.44 -1.40 1.51 0.93", "O 135 (InGa2) 2.59 3.77 3.92 3.72 4.04 0.90", "Ga 51 (5 O) 2.62 25.9 22.3 22.5 23.2 0.98", "O 166 (InGa2, was InGa3) 2.80 3.17 3.97 3.81 4.12 0.29", "O 140 (In3Ga, was In2Ga) 2.84 4.35 -1.56 -1.50 -1.68 0.75", "O 91 (InGa2) 2.87 -5.02 5.16 4.84 5.36 0.66", "O 84 (InGa2) 2.96 3.38 5.51 5.18 5.70 0.15", "Ga 25 (5 O, was 4 O) 2.97 -22.2 -20.6 -20.7 -21.4 0.66", "O 97 (In2Ga) 3.08 6.37 5.69 5.31 5.96 0.34", "Ga 28 (6 O) 3.11 8.7 18.7 18.8 19.3 0.75", "O 149 (InGa3) 3.15 -2.67 -1.07 -0.99 -1.13 0.54", "O 130 (Ga3) 3.24 6.45 6.17 5.79 6.36 0.77", "Ga 34 (5 O) 3.30 10.6 9.1 9.1 9.4 0.29", "Ga 44 (5 O, was 4 O) 3.36 17.5 -17.8 -17.9 -18.5 0.77", "In 2 (6 O, was 5 O) 3.38 171 153 151 161 0.45", "O 122 (InGa2) 3.40 6.03 5.93 5.59 6.14 0.48", "O 170 (In2Ga2, was InGa2) 3.57 6.18 2.36 2.19 2.50 0.49", "O 159 (In2Ga) 3.66 6.01 4.99 4.77 5.21 0.59", "Ga 58 (5 O) 3.76 -14.4 -12.1 -12.2 -12.5 0.94", "Ga 29 (5 O) 3.77 -19.4 -23.2 -23.4 -24.1 0.53", "O 113 (InGa2) 3.80 4.08 4.68 4.38 4.93 0.37", "In 13 (5 O) 3.81 -285 -174 -173 -186 0.95", "O 87 (Ga3) 3.89 5.05 5.87 5.56 6.02 0.55", "O 174 (InGa3) 3.93 2.67 2.78 2.73 2.77 0.05", "In 21 (6 O) 3.94 272 213 210 221 0.80"]}, "run_times": ["r²SCAN ground state, with core levels and field gradients, in VASP, 2 runs (180 atoms): 488 to 1,068 s each on 16 vCPUs (Intel Xeon).", "LAK ground state, with core levels and field gradients, in VASP (180 atoms): 1,168 s on 16 vCPUs (AMD EPYC).", "HSE06 ground state, with core levels and field gradients, in VASP (180 atoms): 3,538 s on 16 vCPUs (AMD EPYC)."]}